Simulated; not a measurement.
{"formula": "Sm2Cr2C3", "space_group": "C2/m", "property": "magnetic moments under pressure", "method": {"name": "r²SCAN, from cells of slightly less and more volume with the shape and atoms relaxed, at 0 K", "program": "our DFT code", "known_error": "In our tests of r²SCAN on three strongly magnetic metals, the net moment's fall with pressure was within 12% of the measured one in two of them, but three times too small in YFe₂, and in 29 crystals whose d ln m/d ln V was 1 or more, another meta-GGA found no magnetic order in half, and typically differed by a factor of two in the rest; none of those tests used our PAW files with 4f in the core."}, "notes": ["The remaining notes are on the crystal's structure and ground state.", "Sm is calculated as trivalent, with its 4f electrons held in the core, so their moment and levels are left out. Its PAW file is pslibrary's, regenerated with an added f projector that was set by agreement with VASP.", "r²SCAN puts the magnetic metals Cr, Fe and Co too low in energy beside many of their compounds, so one that has been made can seem unstable, most of all where that element is among its competing phases.", "r²SCAN can give a metal moments that are too large, or that the real one lacks, and can choose the wrong order."], "values": {"log_moment_slope_with_log_volume": 5.44, "hydrostatic_bulk_modulus_GPa": 144}, "structure": {"cell": {"a": 10.396, "b": 3.475, "c": 5.672, "beta": 105.15}, "sites": [["Sm", "4i", 0.3973, 0, 0.6812], ["Cr", "4i", 0.1578, 0, 0.896], ["C", "2a", 0, 0, 0], ["C", "4i", 0.2929, 0, 0.2177]], "relaxed_in": "r²SCAN", "starting_structure": "a calculated one from the Materials Project"}, "ground_state": {"method": "r²SCAN", "program": "our DFT code", "energy_above_hull_meV_per_atom": 10, "magnetic_order_without_4f_moments": "antiferromagnetic"}, "notes_on_the_results": {"notes": ["With 2% less and more volume (steps of 0.02 in ln V), and the shape and atoms relaxed, in the same magnetic order, the pressure changes by +3.03 and −2.75 GPa, which is a bulk modulus of 144 GPa. Each 1% of volume changes a by 0.35%, b by 0.38% and c by 0.29%, and the angles too.", "The integral of the spin density's size, which is 0.35 μB per atom, changes by −10.65% when squeezed and by +11.12% when stretched, so d ln m/d ln V is 5.44."]}, "run_times": {"this_property": ["Our DFT code, r²SCAN relaxation in a fixed cell, 9 runs (14 atoms, 450 k-points, spin-polarised): from 39 s (2 steps) to 72 s (5 steps) on 16 vCPUs (AMD EPYC), summing to 7.4 min."]}}